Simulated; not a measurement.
{"formula": "LaRh4Se8", "space_group": "R-3m", "property": "orbital make-up of the electronic states", "method": {"name": "r²SCAN, with Löwdin's projections of the states", "program": "our DFT code", "known_error": "In our tests on 61 crystals, our DFT code and VASP agreed within 0.05 eV on a centre and 1 point on a share nine times in ten, but another choice of orbitals often changes a share by 10 to 60% of itself, and typically moves a centre by 0.1 eV, or by 0.3 for an early metal's d and 0.7 for a metal's p."}, "notes": ["Our DFT code projects the states on free atoms' orbitals, made orthogonal by Löwdin's method, and our own script averages over energy, so counts and shares are approximate.", "A shell's centre is the mean energy of the middle 80% of its filled states, over all its element's atoms, and its marks are the means around their 10% and 90% points. Its count includes its share of the bonds, so a formally empty shell has one too.", "Energies are from the Fermi level, and states are counted down to −12 eV, or −17 for La 5d and Se 4p. A shell may have gaps between its marks, so its centre is a mean and needn't be a level. Weight in a distant band can pull a mark far out, and the centre too.", "Densities of states are of both spins, and are converged to about 5%, except beside narrow peaks and in dips. Those at the Fermi level are averaged over about 0.1 eV, so beside a steep edge they take in its tail.", "The rest of the states lies in shells that aren't named, such as most elements' outer s, or in no orbital, as between the atoms. Most metals' empty p shells aren't projected on, so their neighbours' counts and shares take in part of that weight.", "The d shell of La is wide enough to take in part of the neighbours' states, so its weight in the filled states and at the Fermi level can be too high.", "The f shell of La is empty in the free atom, so its count is mixed in from other states, and its weight in the filled states and at the Fermi level depends much on the projection.", "These states are calculated without spin–orbit coupling, which would split Se 4p."], "caution": "The crystal's structure or ground state is in some doubt; see the notes after the results.", "structure": {"cell": {"a": 7.51, "c": 18.878}, "sites": [["La", "3a", 0, 0, 0], ["Rh", "3b", 0, 0, 0.5], ["Rh", "9d", 0.5, 0, 0.5], ["Se", "6c", 0, 0, 0.2347], ["Se", "18h", 0.163, 0.837, 0.5662]], "relaxed_in": "r²SCAN", "starting_structure": "a calculated one from the Alexandria database"}, "values": {"filled_shells": {"La 5d": {"electrons_per_atom": 1.9, "centre_eV": null, "lower_mark_eV": null, "upper_mark_eV": -1.1}, "La 4f": {"electrons_per_atom": 0.3, "centre_eV": -1.52, "lower_mark_eV": -4.1, "upper_mark_eV": -0.3}, "Rh 4d": {"electrons_per_atom": 7.9, "centre_eV": -2.45, "lower_mark_eV": -4.8, "upper_mark_eV": -0.7}, "Se 4p": {"electrons_per_atom": 4.3, "centre_eV": -3.07, "lower_mark_eV": -5.1, "upper_mark_eV": -0.5}}, "states_at_the_fermi_level_per_eV_per_atom": 0.67, "mean_states_per_eV_per_atom_in_ranges_from_the_fermi_level": {"−1.5 to 0 eV": 1.08, "−0.3 to 0 eV": 0.81, "0 to 0.3 eV": 0.26, "0 to 1.5 eV": 0.19}, "shares_at_the_fermi_level_percent": {"Se 4p": 64, "Rh 4d": 33, "La 4f": 1, "La 5d": 1, "the rest": 2}, "states_at_the_fermi_level_per_eV_per_atom_of_its_element": {"La 5d": 0.055, "La 4f": 0.087, "Rh 4d": 0.72, "Se 4p": 0.69}}, "ground_state": {"method": "r²SCAN", "program": "our DFT code", "energy_above_hull_meV_per_atom": 89, "magnetic_order": "none", "kind_of_order_is_decided_in_this_method": false}, "notes_on_the_results": {"notes": ["Part of La 5d lies far down, among the s bands, which pull its lower mark down to −12.5 eV, and can pull its centre too, which comes out at −4.05 eV, so neither is given as a value.", "Within 1.5 eV of the Fermi level the density of states, per eV and atom and averaged over about 0.1 eV, is highest (1.71) at −1.45 eV. It stays above half of that from −1.88 to −0.53 eV, which reaches beyond those 1.5 eV. Unaveraged, it is under 0.002, as in a gap or a very light band, from about +0.18 to +1.03 eV.", "The remaining notes are on the crystal's structure and ground state.", "The magnetic order is undecided, since the lowest states are too close to rank with confidence.", "The ground state's Fermi level lies about 0.1 eV below a gap of about 0.9 eV, with 1 hole between them for every 13 atoms."]}, "run_times": {"this_property": ["Our DFT code, r²SCAN single point with density of states (13 atoms, 6×6×6 k-mesh, 11×11×11 k-mesh for the density of states): 43 s on 16 vCPUs (Intel Xeon)."]}}